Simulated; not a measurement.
{"formula": "BaMgBiSb", "space_group": "I4/mmm", "property": "electric field gradients and quadrupole couplings", "method": {"name": "r²SCAN+rVV10", "program": "dft", "known_error": "These runs use's own PAW data, which differ from the ground state's."}, "notes": ["Spin–orbit coupling is left out, which can move the gradients at and beside Bi and Sb. In our tests it moved some heavy elements' by next to nothing, and Bi's in Bi₂Se₃ by over half."], "caution": "Some of these results are doubtful; see the notes after them.", "structure": {"cell": {"a": 4.627, "c": 24.734}, "sites": [["Ba", "4e", 0, 0, 0.1135], ["Mg", "4d", 0, 0.5, 0.25], ["Bi", "4c", 0, 0.5, 0], ["Sb", "4e", 0, 0, 0.3198]], "relaxed_in": "r²SCAN+rVV10", "starting_structure": "a calculated one from the Open Quantum Materials Database"}, "values": {"sites": {"Ba": {"Vzz_1e21_V_per_m2": 1.29, "asymmetry": 0.0, "isotope": "137Ba", "quadrupole_coupling_size_MHz": 7.38, "highest_NQR_line_MHz": 3.69}, "Mg": {"Vzz_1e21_V_per_m2": 0.11, "asymmetry": 0.0, "isotope": "25Mg", "quadrupole_coupling_size_MHz": 0.552, "highest_NQR_line_MHz": 0.165}, "Bi": {"Vzz_1e21_V_per_m2": -119, "asymmetry": 0.24, "Vzz_axis": "along c", "isotope": "209Bi", "quadrupole_coupling_size_MHz": 1209, "highest_NQR_line_MHz": 201}, "Sb": {"Vzz_1e21_V_per_m2": 1.94, "asymmetry": 0.0, "isotope": "121Sb", "quadrupole_coupling_size_MHz": 25.5, "highest_NQR_line_MHz": 7.65}}}, "ground_state": {"method": "r²SCAN+rVV10", "program": "dft", "energy_above_hull_meV_per_atom": 0, "magnetic_order": "none"}, "notes_on_the_results": {"notes": ["The gradients are for atoms at rest. Vzz is the tensor's principal value of largest size. A coupling is the size of eQVzz/h, for the isotope's tabulated quadrupole moment Q (Stone, IAEA, INDC(NDS)-0833, 2021, and for Bi arXiv:2503.19488).", "By Löwdin's projections in the DFT code, Bi's p orbital along the axis of Vzz holds 1.47 electrons, and the two across it 0.94 each on average. These counts move charge from anions to cations, so they compare only between sites with like neighbours, and to about 0.03 electron. In our tests such counts followed large changes of a gradient, but not always those of about 10%.", "At Ba, Mg and Sb, a coarser mesh of k-points may change the gradient by up to a quarter, or by 0.04 × 10²¹ V/m² where it is small.", "The remaining notes are on the crystal's structure and ground state.", "The ground state's bands, in r²SCAN+rVV10, touch or overlap only slightly, and that functional can close a real gap."]}, "run_times": {"this_property": ["r²SCAN+rVV10 single point with electric field gradients (8 atoms, 1,600 k-points): 98 s on 4 vCPUs (Intel Xeon).", "r²SCAN+rVV10 single point with electric field gradients on a coarser k-mesh as a check (8 atoms, 800 k-points): 30 s on 4 vCPUs (Intel Xeon).", "r²SCAN+rVV10 single point (8 atoms, 128 k-points): 17 s on 4 vCPUs (AMD EPYC).", "Together these used 9.7 vCPU-minutes."]}}